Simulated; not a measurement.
{"formula": "Cu2Zn(PO4)(OH)3·2H2O", "space_group": "P2_1/c", "property": "a calculation that gave no result", "of": {"calculation": "Bader's analysis"}, "method": {"name": "Bader's analysis, for the crystal as relaxed in r²SCAN+U (U = 3 eV on Cu)", "program": "dft"}, "notes": ["The remaining notes are on the crystal's structure and ground state.", "In our tests on ten oxides and oxychlorides of divalent Cu, the gap in r²SCAN with a U missed measured ones by 0.4 eV on average, and was from 1.0 too narrow to 0.4 too wide.", "r²SCAN+U can choose the wrong magnetic order, or give one to a crystal that really has none."], "structure": {"cell": {"a": 7.483, "b": 10.168, "c": 9.758, "beta": 102.62}, "sites": [["Cu", "4e", 0.0066, 0.0694, 0.3656], ["Cu", "4e", 0.0416, 0.2492, 0.6388], ["Zn", "4e", 0.4314, 0.0744, 0.2878], ["H", "4e", 0.1346, 0.0165, 0.153], ["H", "4e", 0.1585, 0.6811, 0.6199], ["H", "4e", 0.1859, 0.1418, 0.8944], ["H", "4e", 0.2308, 0.6118, 0.9839], ["H", "4e", 0.2458, 0.688, 0.2874], ["H", "4e", 0.2722, 0.6181, 0.5189], ["H", "4e", 0.3016, 0.0953, 0.788], ["P", "4e", 0.4368, 0.2038, 0.5829], ["O", "4e", 0.0991, 0.5934, 0.9651], ["O", "4e", 0.1236, 0.7157, 0.237], ["O", "4e", 0.153, 0.6162, 0.542], ["O", "4e", 0.1643, 0.0838, 0.2275], ["O", "4e", 0.1774, 0.095, 0.8061], ["O", "4e", 0.2278, 0.2184, 0.526], ["O", "4e", 0.4701, 0.6588, 0.0348], ["O", "4e", 0.4756, 0.1032, 0.7044], ["O", "4e", 0.4794, 0.6622, 0.3627]], "relaxed_in": "r²SCAN+U (U = 3 eV on Cu)", "starting_structure": "a calculated one from the Materials Project"}, "ground_state": {"method": "r²SCAN+U", "program": "dft", "energy_above_hull_meV_per_atom": 0, "magnetic_order": "antiferromagnetic"}, "notes_on_the_results": {"notes": ["The DFT code has no result, since this run didn't finish."]}, "run_times": {"this_calculation": ["r²SCAN+U single point with Bader charges, stopped by an error, 2 runs (80 atoms, 60 k-points, spin-polarised): 9.5 to 9.6 min each on 16 vCPUs (AMD EPYC).", "r²SCAN+U single point with Bader charges, stopped by an error (80 atoms, 60 k-points, spin-polarised): 14 min on 32 vCPUs (AMD EPYC).", "Together these used 13 vCPU-hours."]}}